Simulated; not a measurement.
{"formula": "Ca3Ni3Zn", "space_group": "Cmcm", "property": "optical response and colour of a metal", "method": {"name": "r²SCAN", "program": "dft", "known_error": "In our tests on 21 metals, its reflectance near 633 nm missed the measured one by 4 percentage points in the median, but by 19 to 28 in copper, TiN and AuAl₂, and in an earlier test by 38 in VN."}, "notes": ["The spectrum is that of independent particles, without local fields or spin–orbit coupling. The free electrons' damping isn't calculated, but taken as 0.1 eV. The transitions between bands are smeared by 0.1 eV, and their lifetimes, which would smooth peaks and dips, are left out.", "A reflectance is a flat surface's at normal incidence, and the colour is that of its mirror reflection in daylight. They and ε are means over polarisations. The film is free-standing and has that mean ε, and the sunlight is AM1.5G. The sphere is far smaller than the wavelength, and a value for a range is a mean over photon energy.", "The lowest plasmon is taken as the first energy at which ε₁ rises through zero with an ε₂ under 2, or under 5 if that zero is sharp. The strongest peak of energy loss can lie far higher."], "values": {"unscreened_plasma_energy_of_free_electrons_eV": 3.23, "least_unscreened_plasma_energy_over_polarisations_eV": 2.96, "polarisation_of_plasmon_and_onset": "along a", "lowest_plasmon_eV": 6.13, "interband_onset_eV": null, "reflectance_percent": {"450 nm": 52, "550 nm": 51, "633 nm": 53, "650 nm": 54}, "permittivity_at_633_nm": {"ε1": -3.6, "ε2": 14}, "interband_ε2": {"0.5 eV": 62, "0.75 eV": 43, "1 eV": 30, "1.25 eV": 23, "1.5 eV": 19, "2 eV": 14, "3 eV": 10, "5 eV": 2.9}, "plasmonic_quality_−ε1/ε2_at_633_nm": 0.25, "colour_CIELAB": {"L*": 77, "a*": 1, "b*": 0, "C*": 1}, "sunlight_absorbed_by_an_opaque_piece_percent": 41, "daylight_through_a_10_nm_film_percent": 32, "width_of_hyperbolic_range_eV": 0.0, "absorption_of_a_small_sphere_in_water_um2_per_um3": {"400 to 700 nm": 21, "700 to 1350 nm": 6.8}, "mean_interband_ε2_from_800_to_2500_nm": 33}, "structure": {"cell": {"a": 4.164, "b": 10.297, "c": 12.848}, "sites": [["Ca", "4c", 0, 0.0091, 0.25], ["Ca", "8f", 0, 0.2778, 0.6055], ["Ni", "4c", 0, 0.3261, 0.25], ["Ni", "8f", 0, 0.4334, 0.0856], ["Zn", "4a", 0, 0, 0]], "relaxed_in": "r²SCAN", "starting_structure": "a calculated one from the Alexandria database"}, "ground_state": {"method": "r²SCAN", "program": "dft", "energy_above_hull_meV_per_atom": 5, "magnetic_order": "none"}, "notes_on_the_results": {"notes": ["The free electrons' plasma energy is 3.23 eV (3.5 along a, 3.0 along b and 3.1 along c). The plasmon is given for light polarised along a, where the crystal conducts best. With the transitions between bands, the lowest plasmon lies at 6.13 eV, where that polarisation's ε₁ rises through zero and ε₂, with the free electrons' part, is 2.0. By axis, the lowest plasmons are: 6.13 eV along a, none under 8 eV (a zero at 2.02 eV is too damped) along b and 7.44 eV along c.", "Up to 8 eV, the mean ε₂ of the transitions between bands has a local peak of 2.7 at 6.6 eV. For light polarised along a, the ε₂ of the transitions between bands is already over 1 at 0.3 eV, the lowest energy that is looked at, so no onset is given. A clear window, in which it stays under 1 just above the plasmon, is looked for only where the plasmon lies under 5 eV.", "At 633 nm, by axis, ε is −5.2 + 17i along a, −0.46 + 12i along b and −5.1 + 15i along c. Depending on the polarisation, it reflects 58% along a, 46% along b and 57% along c, a contrast of 12 points.", "The absorption of a small sphere of it in water has no strong, clear peak between 0.5 and 5 eV, but rises to 154 μm² per μm³ by 5 eV. The sphere's plasmon needs ε₁ near −3.5 and a small ε₂.", "From 7.44 eV to 8 eV, the highest that is looked at, ε₁ is negative for one polarisation and positive for another, and that is the widest of several such stretches. But to count as hyperbolic it has to be larger in size than ε₂ in both, and no such range is 0.05 eV wide. Within that stretch it comes nearest at 7.72 eV, where ε is −0.44 + 2.0i along a, −0.18 + 2.0i along b and 0.06 + 2.0i along c."]}, "run_times": {"this_property": ["r²SCAN single point with independent-particle optics (14 atoms, 288 k-points, 144-point k-mesh for the optics, 238 bands, k·p interpolation between the k-points): 65 s on 16 vCPUs (AMD EPYC)."]}}